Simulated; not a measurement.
{"formula": "Sc8Ni2Zn", "space_group": "C2/m", "property": "magnetic ground state among collinear orders", "method": {"name": "r²SCAN", "program": "dft", "known_error": "On metals with no moment on V to Ni or in an f shell in our tests, it told rightly whether a magnet has a net moment or is an antiferromagnet in 4 of 7, gave moments to 7 of 18 that have no magnetic order, and made weak magnets' moments several times too large. Its competing phases and elements may have used any of our builds. Put on one zero, their energies agreed within 0.13 meV per atom in nine of ten, but about one magnetic run in fifty ended in another state."}, "notes": ["The moments are spins alone, and a site's is that within a sphere whose radius is about 0.4 of its atom's shortest bond.", "A label such as Sc1 counts that element's sites, in the structure's order.", "r²SCAN can give a metal moments that are too large, or that the real one lacks, and can choose the wrong order."], "caution": "Some of these results are doubtful; see the notes after them.", "values": {"magnetic_order": "antiferromagnetic", "kind_of_order_is_decided_in_this_method": true, "net_moment_μB_per_formula_unit": 0.0, "site_moments_μB": {"Sc1": [0.07, -0.07], "Sc2": [0.15, -0.15], "Sc3": [0.09, -0.09], "Sc4": [0.39, -0.39], "Ni": [0.04, -0.04]}, "list_of_orders": [{"order": "the ground state's order (spins opposed in none of the Sc4–Sc4 pairs at 3.23 Å, all of the Sc2–Sc2 pairs at 3.24 Å and all of the Sc4–Sc4 pairs at 5.54 Å)", "energy_meV_per_magnetic_atom": -16.6}, {"order": "spins opposed in none of the Sc4–Sc4 pairs at 3.23 Å, none of the Sc2–Sc2 pairs at 3.24 Å and all of the Sc4–Sc4 pairs at 5.54 Å", "energy_meV_per_magnetic_atom": -15.7}, {"order": "spins opposed in all of the Sc4–Sc4 pairs at 3.23 Å and all at 5.54 Å (0.4 μB on only half of the Sc)", "energy_meV_per_magnetic_atom": -13.7}, {"order": "parallel spins", "energy_meV_per_magnetic_atom": 0}]}, "structure": {"cell": {"a": 16.4, "b": 3.313, "c": 8.579, "beta": 100.75}, "sites": [["Sc", "4i", 0.159, 0, 0.5078], ["Sc", "4i", 0.1769, 0, 0.8879], ["Sc", "4i", 0.3652, 0, 0.8217], ["Sc", "4i", 0.4729, 0, 0.3092], ["Ni", "4i", 0.258, 0, 0.2769], ["Zn", "2a", 0, 0, 0]], "relaxed_in": "r²SCAN", "starting_structure": "a calculated one from the Alexandria database"}, "ground_state": {"method": "r²SCAN", "program": "dft", "energy_above_hull_meV_per_atom": 87}, "notes_on_the_results": {"notes": ["By their coarse meshes of k-points, the list's energies can be several meV off.", "Spins are parallel out to 4.63 Å, and opposed in all of the Sc4–Sc4 pairs at 5.54 Å and in all at 6.46 Å. That leaves out the Sc atoms with smaller moments. The spins form (001) layers 3.2 to 5.2 Å apart, two up and two down.", "This is the lowest state found from 27 collinear starts. The list's distances and energies, per magnetic atom, are from rougher runs with fewer k-points, on the structure relaxed from parallel spins. With the full k-points, and relaxed only where that promised a gain, this state lies 16.0 meV per magnetic atom below parallel spins. Relaxing this order promised next to no gain, so its structure is the one to which the parallel start relaxed. The list leaves out further states, from −8.6 up. The atoms that count as magnetic here are 1/4 of the Sc."]}}